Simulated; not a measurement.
{"formula": "TiSnO4", "space_group": "I4_1md", "property": "point defect", "of": {"defect": "interstitial Ti"}, "method": {"name": "r²SCAN supercell at one k-point, searched from several starting structures in PBEsol, relaxed in VASP, given its energies by single points in our DFT code, corrected for its size, and set against HSE06's band edges", "program": "VASP 6.6.1 for the supercells' structures, with our DFT code for their energies, our DFT code for the band edges and the permittivity, and pydefect 0.10.1 for the correction", "known_error": "This sort of defect wasn't checked systematically, but donors' levels deeper than 0.1 eV were 0.4 eV from measured ones on average, and anion vacancies' 0.6 eV; formation energies were 0.5 eV off for Schottky and Frenkel pairs, nearly all in halides, and a like calculation of neutral oxygen vacancies was 0.8 eV off. All those tests but the oxygen vacancies' had VASP's energies for the supercells, and not our DFT code's. The cells weren't relaxed again in our DFT code, which would usually change the energies only slightly. A capture's relaxation and emission peak are more sensitive to that."}, "notes": ["Charges from +4 to +2 were calculated, in a supercell of 96 atoms whose images lie 11.2 Å apart. There, at one mean-value k-point, away from Γ, VASP relaxed nine defect structures with PBEsol, and then, with r²SCAN, the best at each charge that the defect held. A relaxation stops, often at its first step in the second functional, once it is predicted to gain under 4 meV more in the first or 8 meV in the second, and that gain is counted. One that runs out of steps may have up to 50 meV left. The size correction (after Kumagai and Oba) uses a static permittivity of 26 to 137 by axis.", "Each charge's spin was chosen at a k-point that splits degenerate levels, and in PBEsol unless another came close there, so a higher one may be the true one. Only its likeliest places were calculated, so a lower one may have been missed. Only the nearest neighbours are listed, so longer bonds may be left out. In such a compound of Ti, HSE06's gap may be too wide as well as too narrow, and the levels' depths err with it. The edges' error also passes into the formation energies of charged states, and of those with a shallow or localised carrier.", "The remaining notes are on the crystal's structure and ground state.", "The gap in r²SCAN is typically 20 to 30% too narrow, by our tests."], "caution": "Some of these results are doubtful; see the notes after them.", "structure": {"cell": {"a": 6.618, "c": 6.177}, "sites": [["Ti", "4a", 0, 0, 0], ["Sn", "4a", 0, 0, 0.4978], ["O", "8b", 0, 0.1932, 0.7589], ["O", "8b", 0, 0.1965, 0.2363]], "relaxed_in": "r²SCAN", "starting_structure": "a calculated one from the Alexandria database"}, "values": {"host_band_gap_eV": 3.44, "stable_charges": [4, 3, 2], "further_charges_may_be_stable": true, "transition_levels": [{"charges": "+4/+3", "above_valence_band_eV": 2.9, "below_conduction_band_eV": 0.53, "kind": "electron localised at the defect"}, {"charges": "+3/+2", "above_valence_band_eV": null, "below_conduction_band_eV": null}], "formation_energy_with_fermi_level_at_valence_band_top_eV": {"+4": -8.72, "+3": -5.82, "+2": null}, "formation_energy_with_fermi_level_in_mid_gap_eV": -1.85, "growth_for_these_energies": {"favours_the_defect": "most", "chemical_potentials_from_elements_at_0_K_eV": {"Ti": -4.37}, "in_equilibrium_with": ["the phases into which the crystal would decompose, in its place", "elemental Sn", "solid SnO₂ from the Materials Project", "solid TiO₂ from the Materials Project"]}, "opposite_growth": {"chemical_potentials_from_elements_at_0_K_eV": {"Ti": -7.78}, "in_equilibrium_with": ["the phases into which the crystal would decompose, in its place", "O₂ gas at 1000 K and 1 bar", "solid TiO₂ from the Materials Project"], "adds_to_formation_energy_eV": 3.41}, "unpaired_electrons": {"+4": 0, "+3": 1}, "capture_of_a_carrier": {"charge_before": 3, "captures": "hole", "zero_phonon_line_eV": 2.9, "relaxation_energy_eV": 0.94, "mean_phonon_energy_meV": 74, "huang_rhys_factor": 12.7, "classical_barrier_to_nonradiative_capture_eV": 1.03, "emission_peak_if_radiative_eV": 1.96, "emission_width_at_300_K_eV": 0.66}}, "ground_state": {"method": "r²SCAN", "program": "our DFT code", "energy_above_hull_meV_per_atom": 49, "magnetic_order": "none"}, "notes_on_the_results": {"notes": ["Aligned by the mean electrostatic potential, HSE06's valence-band top lies 0.75 eV below r²SCAN's, and its conduction-band bottom 0.50 eV above r²SCAN's, whose gap is 2.18 eV with the supercell's settings. These values leave out spin–orbit coupling, which hardly changes the ground state's gap. Unless it is said below, a deep level stays put while those edges move, so its depth changes by that edge's shift.", "The formation energies and levels are from single points in our DFT code with r²SCAN, at the same k-point, on the structures that VASP relaxed: the perfect cell's and the defect's at charges of +4, +3 and +2, and also as the trapped electron distorts it. The elements' energies are our DFT code's too, as the chemical potentials are. The structures, the spins, the orbitals that decide which states count, the band masses and the relaxation that follows a capture are VASP's. So are r²SCAN's own gap and band edges above, and the energy by which the perfect crystal traps a carrier, which therefore compares only roughly with the energies here.", "At the level (+4/+3) the electron is localised on a pair of Ti that were 2.76 Å apart. Its energy is taken from the orbital that it fills, in the distorted cell with that orbital empty, since r²SCAN would spread it out, and moves with the conduction-band bottom from r²SCAN to HSE06. The level (+3/+2) isn't given: a further electron may well be held like the one before it, but this method can't show how deeply. It isn't known whether the defect can turn negative.", "At a charge of +4, it has 6 O at 1.85 to 2.02 Å. At a charge of +3 the defect has the localised electron. It is shared by two Ti, which close from 2.76 to 2.55 Å and hold 47% and 29% of its orbital.", "At a charge of +2 it or the atoms near it can rearrange, but the best such structure that was found misses being stable by 0.32 eV where it comes nearest: it has 5 O at 1.86 to 2.25 Å, and one Sn atom has moved 0.8 Å away from it.", "These energies put the crystal 49 meV per atom above its competing phases of other formulas, so it is taken as level with them, which narrows the chemical potentials' range or fixes them. From its element at 0 K, whatever else that would form, it costs 4.37 eV less.", "At a charge of +3 the defect can capture a hole from the valence-band top, which frees 2.90 eV. The atoms then move, by 1.7 amu^½ Å in mass-weighted distance, and give 0.94 eV to phonons, so the emission peaks at 1.96 eV. Of that relaxation, 0.37 eV is the correction for the cell's size, mostly for the ions' polarisation beyond it. The motion and its forces are only those within the cell. By the forces that set off that motion, the phonons' mean energy is 74 meV, and so the Huang–Rhys factor is 13. That makes the band 0.62 eV wide at half its height in the cold, and 0.66 eV at 300 K. The two states' parabolas cross 1.0 eV up, which is the classical barrier to capture without light. Any error in HSE06's gap passes into these energies. Stiff modes rule the phonons' mean energy, so the Huang–Rhys factor is a lower bound. This isn't the light of a transition within Ti's own d or f shells, which wasn't calculated. The hole is taken from its band's edge, though by this method it first traps itself in this crystal, by 0.21 eV, which would lower the zero-phonon line by as much. In our tests in GaN, this method's emission peaks were 0.15 to 0.9 eV too low.", "Where Ti has a partly filled d or f shell, its levels are less sure, since r²SCAN misplaces such a shell. At a charge of +2 a state with two unpaired electrons lay lowest in PBEsol, but had some of its charge in a band. So the one that was kept, with no unpaired electrons, may be an excited state, and that charge more stable than it seems.", "These further numbers aren't settled. By r²SCAN's own states, at +4, +3 and +2, without the trapped one, (+3/+2) lies 0.25 eV inside the conduction band.", "Whether a charge more negative than +2 is stable isn't known, since that turns on an energy that this method can't give.", "These numbers aren't settled, and are only for information. With the Fermi level at the valence-band top, the formation energy came out at −2.40 eV or less at a charge of +2, 1.02 eV or less at +1 and 4.46 eV or less at 0. A bound isn't a run's energy, but that of the next charge with a weakly bound carrier added.", "O₂ is taken as no richer than at 1000 K and 1 bar, and all else is at 0 K. With the Fermi level less than 2.18 eV above the valence-band top its energy is below zero, so it would form until it had pushed the Fermi level back.", "The remaining notes are on the crystal's structure and ground state.", "Another structure of this formula, one from the Materials Project in space group Cmmm, lies 24 meV per atom below the crystal."]}, "run_times": {"this_property": ["Our DFT code, r²SCAN single point, 6 runs: from 8 s (12 atoms, 4×4×4 k-mesh) to 2.5 min (97 atoms, 1 k-point, spin-polarised, charged cell) on 4 vCPUs, summing to 8.2 min.", "Our DFT code, HSE06 single point (12 atoms, 4×4×4 k-mesh): 14 s on 16 vCPUs (AMD EPYC).", "Our DFT code, r²SCAN single point with band energies, 2 runs (12 atoms, 5×5×5 k-mesh): 9 s (bands at 4 k-points) and 31 s (bands at 18 k-points) on 4 vCPUs.", "Our DFT code, r²SCAN DFPT Γ-point phonons, permittivity and Born charges with their ground state (12 atoms, 5×5×5 k-mesh, further k-points of its own for the field's response): 26 s on 16 vCPUs (AMD EPYC).", "Our DFT code, r²SCAN DFPT Γ-point phonons with their ground state (12 atoms, 8×8×8 k-mesh): 53 s on 16 vCPUs (AMD EPYC).", "pydefect, finite-size charge corrections, 20 runs: 2 to 4 s each on 4 vCPUs, summing to 47 s.", "Its runs, timed or not, include those on the perfect crystal, and any on an element, but not those behind its hull of competing phases."]}}